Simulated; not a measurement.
{"material": "amorphous Al₀.₅Sc₀.₅O₁.₂₉N₀.₁₄ on GaN", "family": "amorphous insulators on GaN and silicon carbide", "design": {"channel": "GaN", "host": "Sc", "guest": "Al", "share": 0.5, "nitrogen": 0.1}, "what": "one cell of amorphous Al₀.₅Sc₀.₅O₁.₂₉N₀.₁₄", "formula": "Al24Sc24N6O63", "method": "Quenched from the melt with the learned potential PET-MAD, which also gave the vibrations, and relaxed with its cell in r²SCAN (our DFT code). The gap with vibrations is from one snapshot, so its difference from the gap at rest is noisy. A gap is at Γ. It passes over one filled level for every 20 anions, and up to as many empty ones that are spread over fewer than ten atoms. The optical permittivity is from r²SCAN in VASP.", "check_against_measurements": {"summary": "Barriers for holes were compared with 18 photoemission values from three groups, mostly of simple oxides on GaN. A change of insulator within one group's values was 0.63 eV off, against 1.03 eV for predicting no change, but among the metal oxides alone it was hardly better than predicting no change. Barriers for electrons failed the same check (1.6 eV off, no better than no change), and oxynitrides, the interface's own dipole and the other properties are unchecked.", "properties": {"barrier for holes": {"bar": "missed, with an error in a change of 0.63 eV, where 0.5 was allowed and predicting no change gives 1.03", "least_change_taken_as_resolved": "0.65 eV"}}, "failed": {"barrier for electrons": "an error in a change of 1.63 eV, against a bar of 0.50 and 1.60 for predicting no change"}}, "known_limit": "Against 12 measured cases on GaN and SiC, ten of this method's conduction edges were within about 0.8 eV, as often high as low. MgO's was about 3 eV too low, and that of an oxide of Al and Ti 1.5 eV too high. So a change in the barrier for electrons between insulators was no better than predicting none.", "caveats": ["By our own rule, a cell is partly crystallised if its cations' strongest Bragg peak is over half a perfect crystal's. Glassy ones have 0.15 to 0.4 of it, and some lie between.", "The hybrid's gaps of these glasses can miss those of real films by about 2 eV either way. Silica's is 9.9 eV against a measured 8.9 (Afanas'ev and Stesmans, 2000), and MgO's barriers on GaN are 2.3 eV for holes and 0.1 for electrons, against a measured 1.2 and 2.8 (Supardan and colleagues, 2019)."], "quench_ps": 14.7, "partly_crystallised": false, "gap_ev": {"r2scan": 4.058, "hse06": 5.091, "dielectric_dependent_pbe0": 5.983, "dielectric_dependent_pbe0_with_vibrations": 5.759}, "cations": {"Al": {"anions_around": 4.083, "median_bond_angstrom": 1.779}, "Sc": {"anions_around": 5.833, "median_bond_angstrom": 2.115}}, "largest_force_left_ev_angstrom": 0.045, "structure_from_learned_potential": {"lattice_angstrom": [[11.377, 0.0, 0.0], [0.0, 11.377, 0.0], [0.0, 0.0, 11.377]], "sites_fractional": [["O", 0.8191, 0.2349, 0.3247], ["Al", 0.5967, 0.103, 0.5244], ["O", 0.4892, 0.5946, 0.0125], ["O", 0.4754, 0.6469, 0.5597], ["Al", 0.1071, 0.8501, 0.9055], ["O", 0.6916, 0.6585, 0.2874], ["Sc", 0.4132, 0.3695, 0.2254], ["Sc", 0.9165, 0.3268, 0.4378], ["Sc", 0.6302, 0.9143, 0.8104], ["O", 0.7299, 0.6586, 0.5991], ["O", 0.0261, 0.0587, 0.2525], ["Al", 0.059, 0.0962, 0.5566], ["O", 0.4421, 0.0821, 0.5152], ["Sc", 0.2418, 0.7303, 0.2493], ["O", 0.1205, 0.8473, 0.2456], ["O", 0.3378, 0.3695, 0.0624], ["Al", 0.0665, 0.5599, 0.5695], ["Sc", 0.6447, 0.6573, 0.9515], ["N", 0.849, 0.0407, 0.088], ["Sc", 0.3779, 0.7247, 0.9827], ["O", 0.3939, 0.0183, 0.7723], ["O", 0.2513, 0.6091, 0.9295], ["O", 0.3147, 0.907, 0.5853], ["O", 0.3171, 0.2332, 0.6748], ["O", 0.5057, 0.2928, 0.7916], ["Sc", 0.9877, 0.9201, 0.1461], ["O", 0.6105, 0.3992, 0.9665], ["O", 0.3691, 0.7888, 0.1434], ["Sc", 0.1326, 0.8269, 0.6057], ["O", 0.5689, 0.8433, 0.6375], ["O", 0.732, 0.2345, 0.8114], ["Sc", 0.8268, 0.6355, 0.4445], ["O", 0.4107, 0.0215, 0.0816], ["O", 0.3674, 0.3913, 0.5282], ["O", 0.6103, 0.2499, 0.4758], ["O", 0.2496, 0.363, 0.2825], ["Sc", 0.2187, 0.319, 0.4519], ["Al", 0.5928, 0.1645, 0.7936], ["Sc", 0.0568, 0.5222, 0.3143], ["O", 0.0547, 0.2451, 0.506], ["O", 0.8139, 0.323, 0.586], ["Sc", 0.3561, 0.5556, 0.4636], ["Al", 0.332, 0.0663, 0.6309], ["Al", 0.0297, 0.4358, 0.8209], ["O", 0.2396, 0.1458, 0.4164], ["Al", 0.6966, 0.411, 0.093], ["Al", 0.918, 0.9798, 0.7481], ["Sc", 0.1527, 0.3601, 0.1181], ["O", 0.7907, 0.8936, 0.7193], ["O", 0.0542, 0.7427, 0.0002], ["O", 0.9507, 0.4997, 0.4762], ["N", 0.0523, 0.4651, 0.988], ["Al", 0.5561, 0.0679, 0.0646], ["O", 0.6159, 0.4013, 0.2228], ["O", 0.2006, 0.145, 0.8942], ["Sc", 0.8888, 0.2463, 0.7292], ["Al", 0.6111, 0.5287, 0.3163], ["O", 0.4562, 0.5236, 0.3229], ["O", 0.4967, 0.7951, 0.8716], ["O", 0.0908, 0.9727, 0.0023], ["O", 0.0597, 0.2206, 0.0675], ["Al", 0.0554, 0.1164, 0.9549], ["Al", 0.1202, 0.6056, 0.0205], ["O", 0.8259, 0.3212, 0.0674], ["Al", 0.448, 0.9078, 0.2062], ["Al", 0.1881, 0.2056, 0.7533], ["N", 0.1072, 0.5228, 0.7167], ["O", 0.6251, 0.5876, 0.7984], ["O", 0.4591, 0.2102, 0.2881], ["O", 0.7789, 0.8229, 0.4581], ["Sc", 0.6891, 0.8786, 0.3221], ["O", 0.0143, 0.3627, 0.2637], ["Sc", 0.3834, 0.8361, 0.7384], ["O", 0.7062, 0.484, 0.4309], ["Al", 0.5955, 0.5975, 0.6457], ["Al", 0.7233, 0.8149, 0.602], ["N", 0.7771, 0.5571, 0.0627], ["Sc", 0.3172, 0.0206, 0.9318], ["Sc", 0.4369, 0.8135, 0.484], ["O", 0.2653, 0.8559, 0.893], ["O", 0.0818, 0.9586, 0.4894], ["Al", 0.418, 0.3585, 0.6748], ["O", 0.3454, 0.9757, 0.3052], ["Al", 0.7469, 0.9142, 0.069], ["Al", 0.8111, 0.6595, 0.1839], ["O", 0.8203, 0.8183, 0.1722], ["Al", 0.2432, 0.5777, 0.7719], ["N", 0.8676, 0.4225, 0.8312], ["Al", 0.6782, 0.3716, 0.5322], ["O", 0.623, 0.0776, 0.6716], ["O", 0.7154, 0.8233, 0.9485], ["O", 0.1637, 0.5858, 0.1744], ["O", 0.9278, 0.087, 0.6365], ["Sc", 0.6472, 0.2063, 0.2982], ["O", 0.3026, 0.7224, 0.4106], ["O", 0.2623, 0.7141, 0.6985], ["Sc", 0.1601, 0.9934, 0.3388], ["O", 0.5881, 0.4379, 0.6383], ["O", 0.0617, 0.2873, 0.7733], ["O", 0.173, 0.5099, 0.4588], ["O", 0.3636, 0.4747, 0.7701], ["Sc", 0.4383, 0.4388, 0.9356], ["O", 0.9229, 0.6286, 0.2844], ["O", 0.5218, 0.8374, 0.3346], ["Al", 0.3823, 0.1098, 0.3735], ["O", 0.0419, 0.8828, 0.7662], ["O", 0.6371, 0.185, 0.1198], ["Al", 0.8896, 0.4522, 0.9913], ["O", 0.6067, 0.9389, 0.1492], ["O", 0.172, 0.0797, 0.6624], ["O", 0.0309, 0.7077, 0.5421], ["Sc", 0.6886, 0.4115, 0.8058], ["O", 0.9274, 0.0976, 0.8616], ["Sc", 0.929, 0.1933, 0.1916], ["Sc", 0.7679, 0.1626, 0.9802], ["O", 0.6507, 0.0419, 0.3896], ["N", 0.6156, 0.0611, 0.9177]]}, "structure_after_r2scan": {"lattice_angstrom": [[11.276, 0.103, -0.337], [0.103, 11.366, 0.036], [-0.337, 0.036, 11.466]], "sites_fractional": [["O", 0.8234, 0.235, 0.3183], ["Al", 0.6076, 0.0946, 0.5217], ["O", 0.4967, 0.6142, 0.0155], ["O", 0.4627, 0.6614, 0.5766], ["Al", 0.1126, 0.8603, 0.914], ["O", 0.6991, 0.6534, 0.2917], ["Sc", 0.4119, 0.3686, 0.2438], ["Sc", 0.9053, 0.3284, 0.4437], ["Sc", 0.6285, 0.9179, 0.8014], ["O", 0.7313, 0.6582, 0.593], ["O", 0.0386, 0.0642, 0.2534], ["Al", 0.0453, 0.0951, 0.5591], ["O", 0.459, 0.0429, 0.5023], ["Sc", 0.2368, 0.7315, 0.2319], ["O", 0.1113, 0.8434, 0.2586], ["O", 0.3341, 0.3846, 0.081], ["Al", 0.0696, 0.5558, 0.5769], ["Sc", 0.6496, 0.6654, 0.9514], ["N", 0.8425, 0.0417, 0.0936], ["Sc", 0.3758, 0.7407, 0.9732], ["O", 0.3966, 0.0052, 0.7315], ["O", 0.2595, 0.6034, 0.9372], ["O", 0.2949, 0.8903, 0.5568], ["O", 0.2684, 0.2839, 0.6652], ["O", 0.4969, 0.2832, 0.7652], ["Sc", 0.9891, 0.9278, 0.1461], ["O", 0.5949, 0.4046, 0.9646], ["O", 0.3637, 0.7916, 0.1352], ["Sc", 0.1182, 0.8262, 0.6146], ["O", 0.5749, 0.8435, 0.629], ["O", 0.7221, 0.2363, 0.82], ["Sc", 0.8395, 0.637, 0.4501], ["O", 0.4065, 0.0212, 0.0752], ["O", 0.3855, 0.3938, 0.5286], ["O", 0.6105, 0.2438, 0.4746], ["O", 0.2516, 0.3585, 0.3043], ["Sc", 0.2256, 0.3144, 0.4782], ["Al", 0.5881, 0.1626, 0.7831], ["Sc", 0.066, 0.5161, 0.3211], ["O", 0.0525, 0.2383, 0.4976], ["O", 0.8153, 0.3129, 0.5887], ["Sc", 0.3613, 0.5585, 0.4648], ["Al", 0.3184, 0.0437, 0.5931], ["Al", 0.0228, 0.4338, 0.8261], ["O", 0.2618, 0.1304, 0.4518], ["Al", 0.6905, 0.4127, 0.091], ["Al", 0.9152, 0.982, 0.754], ["Sc", 0.1523, 0.3629, 0.1264], ["O", 0.7931, 0.8901, 0.7218], ["O", 0.0773, 0.7463, 0.0081], ["O", 0.9594, 0.4929, 0.4785], ["N", 0.0504, 0.4661, 0.9898], ["Al", 0.5506, 0.0698, 0.0625], ["O", 0.6146, 0.4011, 0.2188], ["O", 0.2108, 0.1335, 0.8872], ["Sc", 0.8781, 0.2441, 0.7426], ["Al", 0.6212, 0.5229, 0.3168], ["O", 0.4683, 0.5195, 0.3361], ["O", 0.4923, 0.8059, 0.8592], ["O", 0.0798, 0.9772, 0.007], ["O", 0.0649, 0.2225, 0.0653], ["Al", 0.0654, 0.122, 0.9512], ["Al", 0.1261, 0.6012, 0.0224], ["O", 0.8211, 0.3208, 0.0661], ["Al", 0.4423, 0.9117, 0.1956], ["Al", 0.18, 0.204, 0.7507], ["N", 0.102, 0.5193, 0.7266], ["O", 0.6291, 0.5989, 0.7984], ["O", 0.4596, 0.1997, 0.2863], ["O", 0.7858, 0.8229, 0.4608], ["Sc", 0.6979, 0.8786, 0.318], ["O", 0.0161, 0.3654, 0.2534], ["Sc", 0.3994, 0.8141, 0.7039], ["O", 0.7212, 0.4685, 0.429], ["Al", 0.6001, 0.605, 0.646], ["Al", 0.7295, 0.8139, 0.6], ["N", 0.7766, 0.556, 0.0659], ["Sc", 0.3514, 0.0204, 0.8992], ["Sc", 0.4352, 0.8274, 0.4589], ["O", 0.266, 0.8704, 0.8953], ["O", 0.0638, 0.9578, 0.4935], ["Al", 0.3977, 0.3684, 0.6807], ["O", 0.3395, 0.9719, 0.2993], ["Al", 0.7453, 0.9138, 0.0718], ["Al", 0.8142, 0.6561, 0.1898], ["O", 0.8209, 0.8149, 0.1746], ["Al", 0.2388, 0.5795, 0.7788], ["N", 0.859, 0.4211, 0.8346], ["Al", 0.6762, 0.368, 0.5345], ["O", 0.6363, 0.0747, 0.6709], ["O", 0.716, 0.831, 0.9464], ["O", 0.1651, 0.5756, 0.1782], ["O", 0.9231, 0.0886, 0.6432], ["Sc", 0.652, 0.2004, 0.2972], ["O", 0.3143, 0.7174, 0.387], ["O", 0.2528, 0.7161, 0.7064], ["Sc", 0.1573, 0.9811, 0.3535], ["O", 0.6032, 0.4487, 0.6372], ["O", 0.0531, 0.2799, 0.7903], ["O", 0.1809, 0.512, 0.4754], ["O", 0.369, 0.4867, 0.7784], ["Sc", 0.4234, 0.4652, 0.9569], ["O", 0.9311, 0.6264, 0.292], ["O", 0.5276, 0.8426, 0.3221], ["Al", 0.3879, 0.1011, 0.3704], ["O", 0.0414, 0.8847, 0.7718], ["O", 0.6315, 0.1868, 0.1173], ["Al", 0.8869, 0.4515, 0.9938], ["O", 0.6076, 0.94, 0.1441], ["O", 0.1744, 0.0805, 0.6568], ["O", 0.0187, 0.702, 0.5477], ["Sc", 0.6757, 0.4153, 0.8087], ["O", 0.9235, 0.0967, 0.8661], ["Sc", 0.9382, 0.202, 0.1929], ["Sc", 0.7577, 0.1649, 0.9869], ["O", 0.6661, 0.0404, 0.3891], ["N", 0.5882, 0.063, 0.9106]]}, "run_times": ["r²SCAN and HSE06 on the channel's crystal in our DFT code (4 atoms): 11 s on 16 vCPUs (Intel Xeon).", "melt, quench and vibrations of the glass with PET-MAD, 6 runs (117 atoms): 1,244 to 2,709 s each on 4 vCPUs (AMD EPYC, Intel Xeon).", "r²SCAN relaxation of the glass in our DFT code, 6 runs (117 atoms): 104 to 461 s each on 16 vCPUs (AMD EPYC, Intel Xeon).", "levels of the glass in our DFT code, once with HSE06 and twice with dielectric-dependent PBE0, 6 runs (117 atoms): 221 to 596 s each on 16 vCPUs (AMD EPYC, Intel Xeon).", "melt and quench of the insulator on the channel with PET-MAD, 10 runs (298 atoms): 1,345 to 2,176 s each on 16 vCPUs (AMD EPYC).", "r²SCAN relaxation of the stack in our DFT code, 10 runs (388 atoms): 337 to 770 s each on 16 vCPUs (Intel Xeon)."]}